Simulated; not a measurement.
{"formula": "CuTiF6", "space_group": "P-1", "property": "relaxed structure and formation energy", "method": {"name": "r²SCAN", "program": "dft", "known_error": "On oxides and halides in our tests, it missed measured formation enthalpies by 0.07 eV per atom and volumes by 1% on average. Its competing phases and elements may have used any of our builds. Put on one zero, their energies agreed within 0.13 meV per atom in nine of ten, but about one magnetic run in fifty ended in another state."}, "notes": ["The hull is built from a list of measured and predicted phases of these elements, in the same method. Most of those were relaxed by a learned potential and then loosely by DFT, which in a few left the potential's cell as it was.", "In our tests the cohesive energies of 22 transition metals missed by 0.4 eV per atom on average, and a compound carries its elements' errors in proportion.", "A label such as F1 counts that element's sites, in the structure's order.", "The formation energy is relative to fcc Cu, ω-Ti (lower in r²SCAN than its usual form) and F₂ molecules.", "The relaxed crystal is itself among the listed phases, one from the Materials Project.", "Its gap is called direct or indirect in the zone of the magnetic cell, which is twice as large as the crystal's primitive cell and folds its bands.", "r²SCAN can choose the wrong magnetic order, or give one to a crystal that really has none."], "caution": "Some of these results are doubtful; see the notes after them.", "structure": {"cell": {"a": 4.99, "b": 5.098, "c": 5.292, "alpha": 62.46, "beta": 89.75, "gamma": 61.78}, "sites": [["Cu", "1a", 0, 0, 0], ["Ti", "1f", 0.5, 0, 0.5], ["F", "2i", 0.1446, 0.1122, 0.2496], ["F", "2i", 0.2476, 0.1194, 0.7429], ["F", "2i", 0.3985, 0.4529, 0.2724]], "relaxed_in": "r²SCAN", "before_relaxation": {"source": "a calculated one from the Open Quantum Materials Database", "space_group": "R-3", "cell": {"a": 4.73, "c": 13.416}, "sites": [["Cu", "3a", 0, 0, 0], ["Ti", "3b", 0, 0, 0.5], ["F", "18f", 0.0044, 0.3266, 0.4189]]}}, "values": {"formation_energy_eV_per_atom": -2.975, "energy_above_hull_meV_per_atom": 0, "cohesive_energy_eV_per_atom": 4.71, "band_gap_eV": 1.13, "gap_is_direct": false, "least_direct_gap_eV": 1.15, "density_g_per_cm3": 3.7, "volume_Å3_per_atom": 12.64, "magnetic_order": "antiferromagnetic", "kind_of_order_is_decided_in_this_method": true, "net_moment_μB_per_formula_unit": 0.0, "dimensions_of_bonding": 3, "is_polar": false, "nearest_neighbours_Å": {"Ti–F": 1.83, "Cu–F": 1.92}, "neighbours": {"Cu": "6 F (4 at 1.92 and 2 at 2.21 Å) [CuF₆ octahedron, uneven bonds]", "Ti": "6 F (2 at 1.83, 2 at 1.89 and 2 at 1.90 Å) [TiF₆ octahedron]", "F1": "1 Ti at 1.89 Å and 1 Cu at 1.92 Å (Ti–F–Cu 146°)", "F2": "1 Ti at 1.90 Å and 1 Cu at 1.92 Å (Ti–F–Cu 144°)", "F3": "1 Ti at 1.83 Å and 1 Cu at 2.21 Å (Ti–F–Cu 144°)"}, "shortest_distances_of_other_pairs_Å": {"Cu–Ti": 3.63}, "lowest_mixture_of_other_formulas": [{"formula": "TiF4", "space_group": "Pnma", "share_of_atoms": 0.625, "formation_energy_eV_per_atom": -3.623, "structure_is_from": "the Materials Project"}, {"formula": "CuF2", "space_group": "P2_1/c", "share_of_atoms": 0.375, "formation_energy_eV_per_atom": -1.833, "structure_is_from": "the Materials Project"}], "energy_above_that_mixture_meV_per_atom": -24}, "notes_on_the_results": {"notes": ["DFT reaches this structure both by itself and after a learned potential has taken the relaxation's first steps. No distortion of lower symmetry was looked for, except any that an order of spins or orbitals brings, so the crystal may be unstable against one.", "The crystal's relaxation began in space group R-3 with 8 atoms in the primitive cell, and didn't keep that symmetry.", "Through its 6 F, Cu shares corners with 6 Ti. Through its 6 F, Ti shares corners with 6 Cu.", "Learned potentials relaxed some other structures of this formula and put them higher, and DFT didn't calculate them, so one may still be lower. The nearest is in space group R-3, and is estimated to lie about 15 meV per atom higher.", "The starting structure's symmetry leaves electrons in a partly filled degenerate level, so strains that split it were tried too, and led to this state.", "Without a U, the gap in r²SCAN of a compound with moments on an open d shell can be several times too narrow."]}, "run_times": {"relaxation_and_ground_state": ["The learned potential PET-MAD, first guess at the structure, which DFT may not use (8 atoms): 13 s on 4 vCPUs (AMD EPYC).", "r²SCAN single point, 13 runs (8 atoms): from 4 s (100 k-points, spin-polarised) to 12 s (180 k-points, spin-polarised, light settings) on 4 vCPUs (AMD EPYC), summing to 2.0 min.", "r²SCAN single point, 25 runs (spin-polarised): from 6 s (8 atoms, 210 k-points, light settings) to 38 s (32 atoms, 100 k-points, light settings) on 16 vCPUs (AMD EPYC), summing to 5.6 min.", "r²SCAN relaxation, 5 runs (spin-polarised): from 6 s (8 atoms, 162 k-points, 2 steps) to 43 s (8 atoms, 6×6×6 k-mesh, 15 steps) on 16 vCPUs (AMD EPYC), summing to 1.8 min.", "r²SCAN single point (16 atoms, 196 k-points, spin-polarised, light settings): 15 s on 16 vCPUs (AMD EPYC).", "r²SCAN single point with band energies, 2 runs (16 atoms, 210 k-points, spin-polarised): 25 s (bands at 14 k-points) and 41 s (bands at 178 k-points) on 16 vCPUs (AMD EPYC).", "Together these used 2.5 vCPU-hours."]}}